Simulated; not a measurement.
{"formula": "BaMg2NiZn", "space_group": "P4/mmm", "property": "plasma frequency and Fermi velocity", "method": {"name": "r²SCAN", "program": "The DFT code and BoltzTraP2 26.3.1", "known_error": "In our tests on 28 metals, its plasma frequencies missed the measured ones by 13% in the median and were mostly too high, most of all in the magnets Fe and FeSn, at 1.7 and 2.6 times the measured."}, "notes": ["BoltzTraP2 interpolated the bands from 1045 irreducible k-points. The sums over the Fermi surface are at 300 K, without spin–orbit coupling. The plasma frequency is Drude's, unscreened. All electrons are taken to have one mean free path λ, which isn't calculated. Correlations that make electrons heavier are left out.", "These are the figures of the magnetic order that is given, and can change much with that order."], "caution": "The crystal's structure or ground state is in some doubt; see the notes after the results.", "values": {"plasma_frequency_eV": 3.23, "rms_fermi_velocity_1e5_m_per_s": 4.44, "resistivity_times_mean_free_path_1e-16_ohm_m2": 22.9, "lowest_plasma_frequency_eV": 3.01, "highest_plasma_frequency_eV": 3.64, "resistivity_times_mean_free_path_along_best_axis_1e-16_ohm_m2": 18.7, "resistivity_times_mean_free_path_along_worst_axis_1e-16_ohm_m2": 25.7, "spin_polarisation_of_current_percent": 19}, "structure": {"cell": {"a": 4.964, "c": 4.852}, "sites": [["Ba", "1a", 0, 0, 0], ["Mg", "2e", 0, 0.5, 0.5], ["Ni", "1d", 0.5, 0.5, 0.5], ["Zn", "1c", 0.5, 0.5, 0]], "relaxed_in": "r²SCAN", "starting_structure": "a calculated one from the Alexandria database"}, "ground_state": {"method": "r²SCAN", "program": "dft", "energy_above_hull_meV_per_atom": 103, "magnetic_order": "ferromagnetic"}, "notes_on_the_results": {"notes": ["The plasma frequency is 3.01 eV in the ab plane and 3.64 along c, with a root mean square of 3.23.", "The resistivity times λ is 25.7 × 10⁻¹⁶ Ω m² in the ab plane and 18.7 along c, with a harmonic mean of 22.9.", "The mean plasma frequency is 2.50 eV for the majority spin and 2.05 eV for the minority spin, which add in squares. In these sums the two spins have 0.33 and 0.15 states per eV and atom, with root-mean-square velocities of 4.14 and 5.04 × 10⁵ m/s. With one relaxation time, the current's spin polarisation is 19%, in favour of the majority spin.", "The remaining notes are on the crystal's structure and ground state.", "DFT often gives a metal weak moments that the real one lacks, so this one's may not be real."]}, "run_times": {"this_property": ["r²SCAN single point with band energies (5 atoms, 686 k-points, bands at 70 k-points, spin-polarised): 36 s on 4 vCPUs (AMD EPYC).", "r²SCAN single point with band energies, 6 runs (5 atoms, 686 k-points, spin-polarised): from 11 s (bands at 168 k-points) to 21 s (bands at 1,045 k-points) on 16 vCPUs (AMD EPYC), summing to 93 s.", "BoltzTraP2, band interpolation and Boltzmann transport, 4 runs (5 atoms, 10 bands): from 7 s (70 irreducible k-points) to 18 s (1,045 irreducible k-points) on 4 vCPUs (AMD EPYC), summing to 43 s.", "Together these used 30 vCPU-minutes."]}}